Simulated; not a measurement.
{"formula": "CdZnS2", "space_group": "P-4m2", "property": "band gap under pressure", "method": {"name": "r²SCAN, from cells of slightly less and more volume with the shape and atoms relaxed, at 0 K", "program": "dft", "known_error": "In our tests of r²SCAN on nine mostly stiff crystals without moments, the gap's dE/d ln V was on average 1.0 eV from the measured one and its dE/dP 7 meV per GPa, though a soft crystal's error per GPa can be many times that."}, "notes": ["The remaining notes are on the crystal's structure and ground state.", "The gap in r²SCAN is typically 20 to 30% too narrow, by our tests."], "values": {"gap_slope_with_pressure_meV_per_GPa": 44.0, "gap_slope_with_log_volume_eV": -3.02, "least_direct_gap_slope_with_log_volume_eV": -3.02, "hydrostatic_bulk_modulus_GPa": 68.7}, "measured": ["Measured on Cd0.5Zn0.5S (alloy): pressure slope of the gap 53 meV/GPa."], "structure": {"cell": {"a": 3.955, "c": 5.705}, "sites": [["Cd", "1a", 0, 0, 0], ["Zn", "1c", 0.5, 0.5, 0.5], ["S", "2g", 0, 0.5, 0.276]], "relaxed_in": "r²SCAN", "starting_structure": "a calculated one from the Materials Project"}, "ground_state": {"method": "r²SCAN", "program": "dft", "energy_above_hull_meV_per_atom": 20, "band_gap_eV": 1.93, "magnetic_order": "none"}, "notes_on_the_results": {"notes": ["With 2% less and more volume (steps of 0.02 in ln V), and the shape and atoms relaxed, the pressure changes by +1.43 and −1.31 GPa, which is a bulk modulus of 68.7 GPa. Each 1% of volume changes a by 0.36% and c by 0.27%.", "The r²SCAN gap changes by +60 meV when squeezed and by −61 meV when stretched, so dE/d ln V is −3.02 eV and dE/dP is 44.0 meV per GPa.", "The gap stays direct, so the least direct gap has nearly the same slope.", "The remaining notes are on the crystal's structure and ground state.", "Another structure of this formula, one built by analogy in space group I-42d, lies 12 meV per atom below the crystal."]}, "run_times": {"this_property": ["r²SCAN relaxation in a fixed cell, 5 runs (4 atoms, 400 k-points): from 10 s (1 step) to 15 s (2 steps) on 4 vCPUs (AMD EPYC), summing to 62 s.", "r²SCAN single point with band energies, 3 runs (4 atoms, 96 k-points): from 8 s (bands at 45 k-points) to 8 s (bands at 43 k-points) on 4 vCPUs (AMD EPYC), summing to 24 s.", "Together these used 5.7 vCPU-minutes."]}}